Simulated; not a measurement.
{"formula": "K2ZnSb(SH)S3", "space_group": "P-1", "property": "refractive index and optical absorption", "method": {"name": "r²SCAN by independent particles, moved to HSE06's gap, without excitons, local fields, phonons or spin–orbit coupling", "program": "dft", "known_error": "In our tests on 54 crystals with direct gaps over 1.2 eV, it missed the refractive index measured below the gap by 3% on average, while Abbe numbers were about a quarter too high, and absorption near the edge was often only half the measured."}, "notes": ["Local fields, which are strong in a molecule or a molecular ion, would lower the index most along its bonds, and can halve the birefringence. If p, d or f levels of Sb form a band edge, spin–orbit coupling mixes them, which can brighten a weak or forbidden transition, though not one that parity forbids, and can shrink the spread between polarisations.", "The onsets share the error of HSE06's gap. In our tests on 150 semiconductors to which it gave 1 to 4 eV, HSE06 missed the measured gap by 0.3 eV on average, and was up to about 1 eV too narrow in ionic ones.", "Coordinates of k are in the reciprocal axes of the conventional cell.", "The remaining notes are on the crystal's structure and ground state.", "The gap in r²SCAN is typically 20 to 30% too narrow, by our tests."], "values": {"refractive_index_at_long_wavelengths": 2.1, "electronic_permittivity": 4.41, "refractive_index_at_589_nm": 2.2, "refractive_index_at_589_nm_by_polarisation": {"nearly perpendicular to the ac plane": 2.08, "at 16° from a": 2.24, "at 19° from c": 2.26}, "birefringence_at_long_wavelengths": 0.141, "birefringence_at_589_nm": 0.177, "abbe_number": 15, "onset_of_direct_absorption_at_1_per_μm_eV": 3.85, "onset_above_band_gap_eV": 0.16, "onset_of_direct_absorption_at_10_per_μm_eV": 4.04, "direct_absorption_at_589_nm_per_μm": 0, "efficiency_of_an_ideal_solar_cell_0.5_μm_thick_by_direct_absorption_percent": 0.2}, "structure": {"cell": {"a": 7.101, "b": 7.383, "c": 8.703, "alpha": 78.2, "beta": 89.04, "gamma": 86.51}, "sites": [["K", "2i", 0.205, 0.154, 0.0563], ["K", "2i", 0.268, 0.8866, 0.5828], ["Zn", "2i", 0.2617, 0.6241, 0.2147], ["Sb", "2i", 0.2523, 0.395, 0.6188], ["H", "2i", 0.4009, 0.6319, 0.9069], ["S", "2i", 0.0062, 0.8049, 0.2948], ["S", "2i", 0.2192, 0.6129, 0.9501], ["S", "2i", 0.3041, 0.3216, 0.3589], ["S", "2i", 0.4956, 0.1804, 0.7573]], "relaxed_in": "r²SCAN", "starting_structure": "a calculated one from the Open Quantum Materials Database"}, "ground_state": {"method": "r²SCAN", "program": "dft", "energy_above_hull_meV_per_atom": 0, "magnetic_order": "none"}, "notes_on_the_results": {"notes": ["Every transition is moved up by 0.58 eV, which makes the least direct gap 3.79 eV, as in HSE06. The band gap in HSE06 is 3.69 eV, and without phonons nothing is absorbed between the two.", "The transition across r²SCAN's least direct gap, at the zone-boundary point k = (0, 0.5, 0), is forbidden or nearly so: its Kane energy 2|p|²/m is under 0.01 eV. The first transition at that point whose mean Kane energy is 1 eV or more lies 0.28 eV higher.", "Some polarisation reaches 1 per μm at 3.83 eV, and at 4.02 eV all of them do, a spread of 0.19 eV. The first polarisation lies at 47° from c and the last at 41° from b, 90° apart.", "Up to 11 eV, the mean ε₂, smoothed, has peaks of 5.1 at 4.8 eV and 6.9 at 7.6 eV."]}, "run_times": {"this_property": ["HSE06 single point with band energies (18 atoms, 18 k-points, bands at 10 k-points): 34 s on 16 vCPUs (AMD EPYC).", "r²SCAN single point with independent-particle optics, 2 runs (18 atoms, 48 k-points): 17 s (1 k-point for the optics, 36 empty bands) and 3.6 min (82 empty bands) on 16 vCPUs (AMD EPYC).", "Together these used 71 vCPU-minutes."]}}